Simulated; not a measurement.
{"formula": "FePt6Ga", "space_group": "P4/mmm", "property": "electric field gradients and quadrupole couplings", "method": {"name": "r²SCAN", "program": "dft", "known_error": "These runs use the DFT code's usual PAW data, as the ground state did."}, "notes": ["The gradients are for atoms at rest. Vzz is the tensor's principal value of largest size. A coupling is the size of eQVzz/h, for the isotope's tabulated quadrupole moment Q (Stone, IAEA, INDC(NDS)-0833, 2021). A site's number counts its element's sites in the structure's order.", "Spin–orbit coupling is left out, which can move the gradients at and beside Pt. In our tests it moved some heavy elements' by next to nothing, and Bi's in Bi₂Se₃ by over half.", "The gradients are those of the magnetic state, whose order, uneven filling of the orbitals or slight distortion can give a site a gradient or an asymmetry that the structure's symmetry forbids. Where it makes a site's atoms differ, the largest is given. An NQR line leaves out the hyperfine field of that order, which would split it.", "The remaining notes are on the crystal's structure and ground state.", "r²SCAN puts the magnetic metals Cr, Fe and Co too low in energy beside many of their compounds, so one that has been made can seem unstable, most of all where that element is among its competing phases.", "r²SCAN can give a metal moments that are too large, or that the real one lacks, and can choose the wrong order."], "caution": "Some of these results are doubtful; see the notes after them.", "structure": {"cell": {"a": 3.892, "c": 7.816}, "sites": [["Fe", "1a", 0, 0, 0], ["Pt", "1c", 0.5, 0.5, 0], ["Pt", "1d", 0.5, 0.5, 0.5], ["Pt", "4i", 0, 0.5, 0.2472], ["Ga", "1b", 0, 0, 0.5]], "relaxed_in": "r²SCAN", "starting_structure": "a calculated one from the Alexandria database"}, "values": {"sites": {"Fe": {"Vzz_1e21_V_per_m2": -0.79, "asymmetry": 0.41}, "Pt1": {"Vzz_1e21_V_per_m2": -7.4, "asymmetry": 0.15, "Vzz_axis": "along c"}, "Pt2": {"Vzz_1e21_V_per_m2": -12.0, "asymmetry": 0.0, "Vzz_axis": "along c"}, "Pt3": {"Vzz_1e21_V_per_m2": -10.0, "asymmetry": 0.04, "Vzz_axis": "at right angles to c"}, "Ga": {"Vzz_1e21_V_per_m2": 0.22, "asymmetry": 0.4, "isotope": "69Ga", "quadrupole_coupling_size_MHz": 0.929, "highest_NQR_line_MHz": 0.476}}}, "ground_state": {"method": "r²SCAN", "program": "dft", "energy_above_hull_meV_per_atom": 9, "magnetic_order": "antiferromagnetic"}, "notes_on_the_results": {"notes": ["By Löwdin's projections in the DFT code, Pt1's d orbitals hold 8.98 electrons, and dxy + dx²−y² − (dxz + dyz)/2 − dz² is +0.07, with z along the axis of Vzz; Pt2's d orbitals hold 8.98 electrons, and dxy + dx²−y² − (dxz + dyz)/2 − dz² is +0.05, with z along the axis of Vzz; Pt3's d orbitals hold 8.98 electrons, and dxy + dx²−y² − (dxz + dyz)/2 − dz² is +0.06, with z along the axis of Vzz. These counts move charge from anions to cations, so they compare only between sites with like neighbours, and to about 0.03 electron. A positive imbalance makes Vzz more positive, but uneven p orbitals, which aren't counted, often outweigh it.", "The gradient at Pt1, Pt2 and Pt3 is what is left of large parts that cancel.", "At Fe and Ga, a coarser mesh of k-points may change the gradient by up to a quarter, or by 0.04 × 10²¹ V/m² where it is small.", "We haven't compared a gradient at Pt1, Pt2 and Pt3 with measurement, so the known error doesn't cover it."]}, "run_times": {"this_property": ["r²SCAN single point with electric field gradients (16 atoms, 792 k-points, spin-polarised): 2.6 min on 16 vCPUs (Intel Xeon).", "r²SCAN single point with electric field gradients on a coarser k-mesh as a check (16 atoms, 400 k-points, spin-polarised): 1.8 min on 16 vCPUs (Intel Xeon).", "r²SCAN single point (16 atoms, 400 k-points, spin-polarised): 46 s on 16 vCPUs (AMD EPYC).", "Together these used 83 vCPU-minutes."]}}